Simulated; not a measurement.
{"material": "amorphous SiO₂/largely crystalline HfO₂ with an oxide layer of 75% Sr and 25% La", "family": "dipole layers between amorphous silica and largely crystalline hafnia", "design": {"dopant": "La", "codopant": "Sr", "share": 75}, "added_cations_1e14_per_cm2": {"La": 1.81, "Sr": 5.44}, "method": "Learned potentials made this structure. NEP89 quenched the two films, and PET-MAD relaxed them, and then, with every mass set to 25 u, melted the middle of the stack at 5000 K, held it at 3200 K for 4.5 ps, cooled it to 1400 K in 9 ps and then to 100 K, and relaxed it. r²SCAN at 500 eV (PAW, Γ point, dipole correction) then relaxed it for up to 12 steps, towards 0.12 eV/Å. Atoms tagged 0 stayed where the potentials put them, and those tagged 2 moved as one body. The undoped stacks' and crystalline oxides' values were calculated beforehand in the DFT code, with the same PAW files. A threshold shift is the vacuum step of a blank, which is the same stack with a layer of HfO₂, less this stack's.", "check_against_measurements": "This method missed its check: for six elements, differences between mean shifts were 0.32 V off, where 0.25 was allowed and predicting no change gives 0.44. That supports a large change's direction, and not its size. The other quantities are unchecked. Measured with Sr alone, in other stacks: the most negative of five caps of unknown dose (Kirsch et al., Applied Physics Letters, 2008), whose shifts were 0.25 to 0.6 V in size (Sivasubramani et al., VLSI Symposium 2007).", "limits": "There is no silicon channel, gate metal or fixed charge, and the layer was put at the interface by hand. The potentials have no explicit long-range electrostatics. PET-MAD's energies favour large dipoles more than r²SCAN's do, so it probably exaggerates differences between layers. The slab's free faces can set its gap. The melt's height is fixed by an assumed volume for each oxide, which the added thickness mostly repeats.", "note": "This is one small glass. Its step scatters from glass to glass by 0.6 to 1.2 V, depending on the layer, so only the mean of many is a prediction. A state's shares are as the DFT code divides it among the atoms, and another division would give other shares.", "zero_of_the_shifts": "The blank only adds HfO₂ to HfO₂, which should shift nothing, yet its vacuum step lies 0.26 ± 0.05 V from that of the stack with no layer, for an unknown cause. So the zero of these shifts is unsure by about that much, and those from the blank were mostly more negative than the measured ones.", "threshold_shift_of_all_cells_V": {"mean": -1.017, "standard_error": 0.077, "cells": 128, "mean_from_the_stack_with_no_layer": -0.752}, "r2SCAN": {"vacuum_step_hafnia_less_silica_eV": 0.105, "slab_gap_eV": 3.998, "highest_filled_state_shares": {"Si": 0.0, "O": 0.95, "Hf": 0.04, "Sr": 0.0, "La": 0.0}, "lowest_empty_state_shares": {"Si": 0.1, "O": 0.61, "Hf": 0.05, "Sr": 0.17, "La": 0.06}, "threshold_shift_V": -2.018, "largest_force_left_eV_per_angstrom": 0.093, "dopants": {"La": {"effective_coordination_number": 5.17, "oxygen_bond_angstrom": 2.405, "share_of_its_oxygens_on_Si": 0.58, "share_of_its_oxygens_on_Hf": 0.42}, "Sr": {"effective_coordination_number": 4.97, "oxygen_bond_angstrom": 2.477, "share_of_its_oxygens_on_Si": 0.6, "share_of_its_oxygens_on_Hf": 0.48}}, "Si_O_Si_bridges": 42, "oxygens_on_one_Si": 12, "O_O_bonds": 0}, "structure_from_the_learned_potentials": {"cell_angstrom": [10.5, 10.5, 29.0], "elements": "Si Si O O O O Si Si O Si Si Si O O Si O O O O O Si Si Si O Si Si O O Si Si O Si O O O O O Si Si O O O O O O O O O O O Si O Si O O O Si O O O Si O O O O O O O O Si Si O O O O O O O O Hf Hf O Hf Hf O O Hf O O Hf Hf O O O Hf O O O O O O O Hf O O Hf Hf Hf Hf O O Hf Hf O O O Hf Hf O O O O O O Hf O O Hf Hf O O O O Hf O O Hf O O O Hf O Hf O Sr Sr O O O O O La Sr Sr O O O O La Sr Sr", "tags": "01010001011101111101010101100000111011110001101110110101101000011001101012222211222222211221121212121111111222211221222111212212121221111122111111111111111111111", "positions_angstrom": [[0.085, 1.847, 6.196], [0.994, 8.001, 9.094], [5.733, 1.923, 8.859], [2.334, 2.558, 11.965], [9.48, 2.924, 5.565], [9.494, 8.159, 6.136], [8.336, 3.964, 6.192], [0.943, 8.489, 13.526], [6.788, 7.422, 5.906], [3.153, 3.723, 11.265], [6.826, 1.729, 10.084], [5.609, 10.396, 12.298], [6.843, 3.628, 5.617], [1.735, 4.931, 13.94], [5.198, 7.822, 11.124], [2.35, 5.136, 11.257], [4.603, 6.687, 12.165], [10.066, 8.734, 12.651], [8.656, 5.58, 6.087], [10.474, 5.601, 11.951], [0.212, 9.227, 6.487], [9.49, 4.652, 11.051], [4.4, 2.756, 8.464], [9.029, 8.573, 10.339], [8.275, 7.118, 6.568], [8.896, 7.139, 9.552], [1.125, 8.728, 10.543], [4.267, 8.167, 5.125], [3.259, 9.254, 5.875], [3.869, 7.798, 8.243], [1.657, 8.867, 5.764], [5.261, 3.991, 5.878], [6.832, 2.691, 13.798], [8.489, 5.834, 10.46], [1.855, 9.778, 13.57], [4.216, 2.88, 5.253], [4.533, 0.978, 12.744], [6.149, 8.878, 15.006], [5.082, 5.368, 12.957], [3.624, 3.302, 9.764], [1.594, 2.156, 5.647], [10.28, 0.24, 6.0], [2.362, 7.375, 8.671], [6.748, 7.815, 11.166], [6.436, 9.713, 13.555], [8.092, 7.309, 8.188], [8.305, 1.665, 9.388], [4.449, 4.052, 12.22], [6.714, 3.03, 11.05], [3.715, 9.208, 7.445], [7.22, 3.532, 12.519], [0.011, 0.426, 11.185], [5.203, 6.975, 5.804], [6.699, 5.114, 12.758], [8.313, 3.641, 7.772], [7.465, 7.825, 15.053], [10.194, 9.4, 11.13], [0.012, 2.103, 7.798], [10.434, 6.79, 9.124], [4.516, 6.73, 7.244], [3.172, 1.799, 5.924], [5.078, 5.465, 5.178], [3.427, 1.845, 7.535], [1.808, 7.255, 12.85], [9.97, 3.698, 9.846], [3.462, 0.288, 5.368], [4.916, 3.97, 7.49], [4.674, 7.761, 9.605], [6.57, 0.441, 11.066], [9.313, 2.744, 8.666], [1.503, 5.669, 12.539], [0.502, 9.185, 8.106], [0.054, 7.884, 17.919], [4.315, 4.326, 22.062], [1.838, 2.57, 23.82], [4.647, 6.075, 23.874], [9.897, 2.568, 23.875], [1.838, 6.073, 23.821], [5.509, 7.37, 17.98], [9.436, 6.025, 18.549], [3.204, 9.572, 22.347], [7.087, 9.574, 23.819], [5.792, 7.821, 23.449], [0.54, 4.318, 23.45], [4.314, 0.823, 22.063], [1.787, 7.823, 21.862], [0.54, 7.819, 23.449], [2.918, 9.508, 20.133], [8.138, 2.616, 20.236], [0.543, 0.818, 23.45], [8.455, 9.571, 22.347], [9.294, 2.614, 16.483], [5.645, 6.074, 20.153], [9.567, 0.82, 22.062], [4.13, 2.712, 18.242], [7.037, 7.819, 21.862], [2.99, 0.977, 18.17], [1.838, 9.57, 23.82], [5.744, 9.643, 19.428], [7.089, 6.074, 23.822], [0.147, 4.348, 18.145], [0.436, 9.536, 19.914], [6.749, 4.284, 19.77], [5.394, 4.5, 18.135], [6.173, 9.895, 16.239], [1.596, 7.889, 19.667], [1.525, 4.293, 19.742], [3.203, 6.075, 22.348], [5.79, 0.821, 23.45], [4.646, 9.571, 23.874], [7.085, 2.57, 23.819], [9.321, 7.957, 16.142], [9.451, 9.758, 18.516], [9.898, 6.069, 23.872], [1.787, 4.322, 21.864], [0.152, 0.874, 18.278], [8.454, 2.568, 22.348], [8.454, 6.07, 22.347], [4.644, 2.575, 23.875], [9.168, 9.845, 16.475], [2.957, 2.65, 20.184], [8.128, 7.774, 18.13], [9.565, 4.317, 22.063], [5.644, 2.404, 19.579], [3.204, 2.574, 22.347], [7.037, 0.821, 21.863], [0.443, 2.608, 19.974], [5.789, 4.323, 23.451], [9.446, 2.588, 18.452], [7.034, 4.323, 21.864], [8.172, 6.103, 20.188], [1.787, 0.824, 21.862], [9.565, 7.82, 22.06], [6.773, 7.797, 19.649], [8.183, 9.55, 20.198], [2.913, 6.082, 20.264], [6.835, 0.788, 19.838], [2.864, 4.394, 18.113], [4.316, 7.823, 22.061], [9.897, 9.569, 23.874], [1.656, 0.833, 19.713], [0.447, 6.141, 19.903], [4.176, 6.036, 18.724], [8.041, 0.907, 18.296], [2.904, 6.768, 15.27], [0.118, 4.223, 15.666], [9.152, 5.943, 16.396], [0.429, 7.838, 14.92], [4.953, 2.158, 16.566], [8.06, 4.389, 18.294], [8.815, 3.804, 12.265], [4.283, 9.496, 17.614], [8.172, 7.16, 12.736], [4.282, 2.659, 14.353], [4.735, 8.143, 15.123], [4.762, 5.255, 14.526], [4.585, 9.26, 11.649], [2.836, 7.502, 17.987], [2.423, 0.338, 11.632], [7.521, 1.278, 15.778], [6.675, 5.6, 16.321]]}, "structure_after_r2SCAN": {"cell_angstrom": [10.5, 10.5, 29.0], "elements": "Si Si O O O O Si Si O Si Si Si O O Si O O O O O Si Si Si O Si Si O O Si Si O Si O O O O O Si Si O O O O O O O O O O O Si O Si O O O Si O O O Si O O O O O O O O Si Si O O O O O O O O Hf Hf O Hf Hf O O Hf O O Hf Hf O O O Hf O O O O O O O Hf O O Hf Hf Hf Hf O O Hf Hf O O O Hf Hf O O O O O O Hf O O Hf Hf O O O O Hf O O Hf O O O Hf O Hf O Sr Sr O O O O O La Sr Sr O O O O La Sr Sr", "tags": "01010001011101111101010101100000111011110001101110110101101000011001101012222211222222211221121212121111111222211221222111212212121221111122111111111111111111111", "positions_angstrom": [[0.085, 1.847, 6.196], [1.001, 8.011, 9.102], [5.733, 1.923, 8.859], [2.302, 2.714, 11.949], [9.48, 2.924, 5.565], [9.494, 8.159, 6.136], [8.336, 3.964, 6.192], [0.967, 8.593, 13.469], [6.788, 7.422, 5.906], [3.158, 3.837, 11.226], [6.846, 1.8, 10.059], [5.58, 10.529, 12.242], [6.843, 3.628, 5.617], [1.846, 5.031, 13.872], [5.226, 7.934, 11.086], [2.379, 5.26, 11.171], [4.623, 6.816, 12.13], [10.072, 8.822, 12.613], [8.656, 5.58, 6.087], [10.508, 5.635, 11.935], [0.212, 9.227, 6.487], [9.509, 4.695, 11.045], [4.4, 2.756, 8.464], [9.053, 8.625, 10.297], [8.275, 7.118, 6.568], [8.894, 7.173, 9.556], [1.137, 8.776, 10.527], [4.267, 8.167, 5.125], [3.259, 9.254, 5.875], [3.869, 7.798, 8.243], [1.657, 8.867, 5.764], [5.261, 3.991, 5.878], [6.749, 2.787, 13.686], [8.499, 5.876, 10.472], [1.857, 9.897, 13.466], [4.216, 2.88, 5.253], [4.488, 1.105, 12.664], [6.122, 9.073, 14.922], [5.1, 5.487, 12.899], [3.613, 3.312, 9.749], [1.594, 2.156, 5.647], [10.28, 0.24, 6.0], [2.362, 7.375, 8.671], [6.78, 7.904, 11.109], [6.429, 9.854, 13.46], [8.092, 7.309, 8.188], [8.316, 1.66, 9.366], [4.468, 4.176, 12.147], [6.754, 3.157, 10.944], [3.715, 9.208, 7.445], [7.206, 3.634, 12.442], [0.006, 0.492, 11.101], [5.203, 6.975, 5.804], [6.714, 5.223, 12.68], [8.313, 3.641, 7.772], [7.452, 8.05, 14.99], [10.206, 9.462, 11.086], [0.012, 2.103, 7.798], [10.434, 6.808, 9.134], [4.516, 6.73, 7.244], [3.172, 1.799, 5.924], [5.078, 5.465, 5.178], [3.427, 1.845, 7.535], [1.809, 7.353, 12.791], [9.961, 3.722, 9.835], [3.462, 0.288, 5.368], [4.916, 3.97, 7.49], [4.7, 7.796, 9.576], [6.587, 0.552, 11.058], [9.313, 2.744, 8.666], [1.549, 5.765, 12.485], [0.502, 9.185, 8.106], [0.041, 8.212, 17.816], [4.274, 4.696, 21.93], [1.798, 2.941, 23.688], [4.607, 6.446, 23.742], [9.857, 2.939, 23.742], [1.798, 6.443, 23.688], [5.509, 7.724, 17.866], [9.418, 6.367, 18.453], [3.164, 9.943, 22.215], [7.047, 9.944, 23.686], [5.752, 8.192, 23.316], [0.5, 4.688, 23.317], [4.274, 1.194, 21.931], [1.747, 8.194, 21.729], [0.5, 8.19, 23.316], [2.882, 9.864, 19.98], [8.103, 2.969, 20.1], [0.503, 1.189, 23.317], [8.415, 9.942, 22.214], [9.212, 2.987, 16.375], [5.616, 6.44, 20.044], [9.527, 1.19, 21.93], [4.099, 3.07, 18.136], [6.997, 8.189, 21.729], [2.94, 1.346, 18.049], [1.798, 9.941, 23.688], [5.716, 10.006, 19.3], [7.048, 6.445, 23.689], [0.123, 4.691, 18.035], [0.397, 9.892, 19.778], [6.713, 4.637, 19.658], [5.366, 4.85, 18.032], [6.105, 10.163, 16.09], [1.564, 8.242, 19.537], [1.508, 4.651, 19.61], [3.163, 6.445, 22.215], [5.75, 1.192, 23.317], [4.606, 9.942, 23.741], [7.045, 2.941, 23.686], [9.323, 8.246, 16.056], [9.425, 10.108, 18.387], [9.858, 6.44, 23.739], [1.747, 4.692, 21.732], [0.118, 1.23, 18.139], [8.414, 2.939, 22.216], [8.414, 6.44, 22.214], [4.604, 2.946, 23.743], [9.178, 10.148, 16.324], [2.932, 3.033, 20.04], [8.131, 8.124, 17.997], [9.524, 4.688, 21.931], [5.616, 2.755, 19.46], [3.164, 2.944, 22.214], [6.997, 1.192, 21.73], [0.41, 2.964, 19.852], [5.749, 4.694, 23.318], [9.402, 2.936, 18.347], [6.994, 4.694, 21.732], [8.139, 6.472, 20.06], [1.747, 1.194, 21.73], [9.525, 8.191, 21.927], [6.757, 8.16, 19.519], [8.152, 9.909, 20.061], [2.88, 6.442, 20.127], [6.805, 1.139, 19.715], [2.84, 4.767, 17.946], [4.276, 8.194, 21.928], [9.857, 9.94, 23.741], [1.609, 1.188, 19.58], [0.417, 6.49, 19.796], [4.171, 6.405, 18.614], [8.017, 1.241, 18.163], [2.946, 6.9, 15.28], [0.142, 4.508, 15.598], [9.149, 6.238, 16.28], [0.493, 7.995, 14.89], [4.933, 2.434, 16.497], [8.03, 4.75, 18.191], [8.818, 3.861, 12.257], [4.235, 9.85, 17.517], [8.166, 7.271, 12.733], [4.229, 2.813, 14.295], [4.728, 8.304, 14.993], [4.796, 5.389, 14.464], [4.598, 9.383, 11.553], [2.821, 7.859, 17.86], [2.4, 0.498, 11.566], [7.553, 1.504, 15.674], [6.704, 5.808, 16.223]]}, "run_times": ["melt and quench of 2 cells with the learned potential PET-MAD, 64 runs (161 atoms): 2,054 to 5,359 s each on 4 vCPUs (AMD EPYC, Intel Xeon).", "r²SCAN relaxation, 128 runs (161 atoms): 134 to 1,491 s each on 16 vCPUs (AMD EPYC, Intel Xeon).", "HSE06 single point, 4 runs (161 atoms): 350 to 534 s each on 16 vCPUs (AMD EPYC)."]}